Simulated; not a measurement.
{"formula": "BaSrAu", "space_group": "P3m1", "property": "plasma frequency and Fermi velocity", "method": {"name": "r²SCAN+rVV10", "program": "The DFT code and BoltzTraP2 26.3.1", "known_error": "In our tests on 28 metals, its plasma frequencies missed the measured ones by 13% in the median and were mostly too high, most of all in the magnets Fe and FeSn, at 1.7 and 2.6 times the measured."}, "notes": ["BoltzTraP2 interpolated the bands from 184 irreducible k-points. The sums over the Fermi surface are at 300 K, without spin–orbit coupling. The plasma frequency is Drude's, unscreened. All electrons are taken to have one mean free path λ, which isn't calculated. Correlations that make electrons heavier are left out.", "These are the figures of the magnetic order that is given, and can change much with that order."], "caution": "The crystal's structure or ground state is in some doubt; see the notes after the results.", "values": {"plasma_frequency_eV": 3.0, "rms_fermi_velocity_1e5_m_per_s": 3.76, "resistivity_times_mean_free_path_1e-16_ohm_m2": 22.2, "lowest_plasma_frequency_eV": 2.78, "highest_plasma_frequency_eV": 3.4, "resistivity_times_mean_free_path_along_best_axis_1e-16_ohm_m2": 18.1, "resistivity_times_mean_free_path_along_worst_axis_1e-16_ohm_m2": 25.0, "spin_polarisation_of_current_percent": -4}, "structure": {"cell": {"a": 4.595, "c": 7.372}, "sites": [["Ba", "1a", 0, 0, 0], ["Sr", "1b", "1/3", "2/3", 0.4739], ["Au", "1c", "2/3", "1/3", 0.2497]], "relaxed_in": "r²SCAN+rVV10", "starting_structure": "a calculated one from the Alexandria database"}, "ground_state": {"method": "r²SCAN+rVV10", "program": "dft", "energy_above_hull_meV_per_atom": 51, "magnetic_order": "ferromagnetic", "kind_of_order_is_decided_in_this_method": false}, "notes_on_the_results": {"notes": ["The plasma frequency is 2.78 eV in the ab plane and 3.40 along c, with a root mean square of 3.00.", "The resistivity times λ is 25.0 × 10⁻¹⁶ Ω m² in the ab plane and 18.1 along c, with a harmonic mean of 22.2.", "The mean plasma frequency is 2.08 eV for the majority spin and 2.16 eV for the minority spin, which add in squares. In these sums the two spins have 0.64 and 0.46 states per eV and atom, with root-mean-square velocities of 3.41 and 4.20 × 10⁵ m/s. With one relaxation time, the current's spin polarisation is 4%, in favour of the minority spin.", "The remaining notes are on the crystal's structure and ground state.", "Another structure of this formula, one built by analogy with a form of SrCaAu, in space group Pbca, lies 40 meV per atom below the crystal.", "The magnetic order is undecided, since no order with opposed spins was tried. DFT often gives a metal weak moments that the real one lacks, so this one's may not be real."]}, "run_times": {"this_property": ["r²SCAN+rVV10 single point with band energies, 3 runs (3 atoms, 1,944 k-points, spin-polarised): from 39 s (bands at 184 k-points) to 71 s (bands at 80 k-points) on 16 vCPUs (Intel Xeon), summing to 2.8 min.", "BoltzTraP2, band interpolation and Boltzmann transport, 2 runs (3 atoms): 4 s (6 bands, 184 irreducible k-points) and 5 s (5 bands, 80 irreducible k-points) on 4 vCPUs (AMD EPYC).", "Together these used 45 vCPU-minutes."]}}